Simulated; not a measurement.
{"formula": "TlTbP2Se6", "space_group": "P2_1", "property": "phonon spectrum", "method": {"name": "harmonic phonons by finite displacements in r²SCAN+rVV10", "program": "Our DFT code for the forces and phonopy 4.13 for the interpolation, with our own scripts for the force constants and sums", "known_error": "In our tests of r²SCAN on insulators without moments, the highest optical frequency at Γ, without any longitudinal shift, was typically 1.3% from the measured one (91 crystals) and the entropy at 298 K 1.2% (62), with nine in ten within about 6 and 4%, but one soft polar mode was 30% too low."}, "notes": ["The force constants are from frozen waves at 8 distinct wavevectors, on a superlattice that is at least 13 Å across.", "The LO–TO splitting is from Born charges and ε∞ found by perturbation theory in our DFT code with r²SCAN.", "The optical frequencies at Γ are without the shift of the longitudinal modes.", "The sums over the modes are given whether or not the crystal survives to each temperature, and leave out anharmonicity and thermal expansion.", "The sums also lack the part of the 4f electrons that are held in the core.", "An instability between the calculated wavevectors could be missed, as could a weak one to a uniform strain.", "The Debye temperature is that of a Debye spectrum with the same mean frequency, and can lie far from the usual one, which rests on the sound waves.", "The dispersion's lines are in the reciprocal axes of the conventional cell, and run from Γ up to the wave that doubles the primitive cell. A point with * is interpolated, which is least sure for the lowest branches, and can make a real mode imaginary. At ζ = 0 the longitudinal modes have their shift for that direction.", "Wavevectors q are in the reciprocal axes of the conventional cell.", "The vibrations are calculated without spin–orbit coupling, which can shift them with such heavy atoms.", "Our tests of these vibrations against measurement had no crystal with a partly filled 4f shell in the core.", "The remaining notes are on the crystal's structure and ground state.", "Tb is calculated as trivalent, with its 4f electrons held in the core, so their moment and levels are left out. Its PAW file is pslibrary's, regenerated with an added f projector that was set by agreement with VASP.", "The gap in r²SCAN+rVV10 is typically 20 to 30% too narrow, by our tests.", "The ground state's values with spin–orbit coupling are our DFT code's without it, plus the changes that VASP finds in r²SCAN, since our DFT code can't add it with our PAW files that hold 4f electrons in the core."], "values": {"has_imaginary_modes": false, "highest_frequency_cm-1": 508, "optical_frequencies_at_gamma_cm-1": [34, 36, 37, 42, 44, 51, 64, 65, 67, 67, 73, 75, 77, 82, 86, 87, 90, 92, 98, 98, 100, 103, 104, 113, 114, 118, 119, 124, 125, 128, 134, 139, 142, 148, 150, 154, 156, 160, 162, 168, 168, 182, 185, 220, 222, 293, 294, 426, 430, 434, 439, 450, 452, 472, 476, 500, 504], "highest_longitudinal_frequency_at_gamma_cm-1": 507, "frequencies_at_zone_boundary_cm-1": {"q = (0, 0, 1/2)": [19, 25, 29, 30, 32, 38, 42, 44, 47, 61, 62, 66, 69, 73, 76, 78, 80, 88, 89, 90, 92, 98, 100, 101, 103, 105, 113, 116, 118, 118, 124, 127, 128, 134, 137, 144, 148, 150, 155, 158, 162, 164, 167, 169, 183, 185, 221, 222, 292, 296, 427, 430, 436, 440, 450, 452, 473, 476, 504, 508], "q = (0, 1/2, 1/2)": [27, 27, 32, 32, 36, 36, 49, 49, 54, 54, 63, 63, 68, 68, 79, 79, 85, 85, 89, 89, 96, 96, 100, 100, 107, 107, 110, 110, 120, 120, 122, 122, 132, 132, 140, 140, 151, 151, 157, 157, 159, 159, 166, 166, 184, 184, 222, 222, 294, 294, 428, 428, 440, 440, 449, 449, 477, 477, 505, 505], "q = (1/2, 0, 1/2)": [27, 34, 35, 38, 38, 43, 47, 48, 54, 56, 61, 64, 68, 74, 80, 81, 84, 84, 88, 92, 95, 95, 101, 101, 108, 108, 110, 111, 118, 124, 127, 128, 133, 134, 141, 146, 150, 151, 151, 155, 161, 163, 167, 168, 182, 184, 220, 221, 291, 298, 427, 429, 434, 436, 454, 457, 474, 478, 498, 501], "q = (1/2, 1/2, 0)": [30, 30, 37, 37, 41, 41, 49, 49, 58, 58, 61, 61, 69, 69, 79, 79, 84, 84, 88, 88, 97, 97, 102, 102, 108, 108, 112, 112, 122, 122, 127, 127, 132, 132, 144, 144, 151, 151, 154, 154, 161, 161, 167, 167, 181, 181, 220, 220, 294, 294, 430, 430, 436, 436, 454, 454, 478, 478, 501, 501], "q = (0, 1/2, 0)": [30, 30, 33, 33, 39, 39, 47, 47, 52, 52, 60, 60, 68, 68, 78, 78, 83, 83, 90, 90, 94, 94, 102, 102, 108, 108, 110, 110, 118, 118, 122, 122, 133, 133, 139, 139, 150, 150, 157, 157, 160, 160, 167, 167, 184, 184, 222, 222, 294, 294, 428, 428, 440, 440, 449, 449, 478, 478, 504, 504], "q = (1/2, 1/2, 1/2)": [31, 31, 36, 36, 39, 39, 50, 50, 60, 60, 62, 62, 66, 66, 80, 80, 83, 83, 88, 88, 98, 98, 103, 103, 105, 105, 114, 114, 121, 121, 128, 128, 132, 132, 143, 143, 151, 151, 154, 154, 160, 160, 167, 167, 182, 182, 220, 220, 294, 294, 430, 430, 436, 436, 454, 454, 478, 478, 501, 501], "q = (1/2, 0, 0)": [31, 33, 36, 38, 39, 39, 46, 50, 56, 57, 62, 66, 66, 74, 79, 79, 84, 85, 88, 92, 94, 95, 99, 99, 105, 110, 111, 113, 119, 125, 128, 128, 132, 134, 141, 147, 150, 150, 151, 155, 161, 163, 168, 168, 180, 185, 219, 221, 294, 295, 428, 432, 432, 437, 453, 458, 473, 480, 495, 503]}, "dispersion_cm-1": {"(ζ, 0, 0)": {"ζ = 0": [0, 0, 0, 34, 37, 37, 42, 44, 52, 64, 66, 67, 69, 73, 75, 78, 86, 87, 87, 90, 92, 98, 99, 100, 104, 105, 113, 116, 118, 119, 124, 125, 128, 134, 139, 146, 148, 150, 154, 156, 160, 164, 168, 169, 184, 185, 220, 222, 293, 294, 430, 432, 434, 440, 451, 452, 472, 479, 500, 504], "ζ = 1/4*": [20, 21, 31, 36, 38, 40, 45, 46, 50, 60, 64, 66, 71, 73, 79, 80, 82, 85, 89, 91, 93, 94, 99, 100, 102, 107, 112, 115, 119, 122, 126, 128, 129, 134, 140, 146, 148, 151, 153, 156, 161, 163, 167, 169, 183, 185, 220, 221, 293, 294, 429, 432, 433, 439, 452, 456, 472, 479, 498, 504], "ζ = 1/2": [31, 33, 36, 38, 39, 39, 46, 50, 56, 57, 62, 66, 66, 74, 79, 79, 84, 85, 88, 92, 94, 95, 99, 99, 105, 110, 111, 113, 119, 125, 128, 128, 132, 134, 141, 147, 150, 150, 151, 155, 161, 163, 168, 168, 180, 185, 219, 221, 294, 295, 428, 432, 432, 437, 453, 458, 473, 480, 495, 503]}, "(0, ζ, 0)": {"ζ = 0": [0, 0, 0, 34, 36, 37, 43, 44, 51, 64, 65, 67, 67, 73, 76, 77, 82, 87, 90, 90, 93, 98, 99, 100, 103, 104, 114, 116, 118, 121, 125, 125, 128, 133, 139, 142, 148, 151, 154, 157, 160, 162, 168, 168, 182, 189, 220, 223, 294, 296, 426, 431, 436, 439, 450, 453, 472, 476, 500, 507], "ζ = 1/4*": [18, 22, 27, 34, 37, 38, 42, 46, 49, 61, 64, 64, 69, 70, 77, 78, 80, 86, 89, 91, 95, 97, 99, 103, 104, 105, 110, 114, 121, 121, 123, 124, 131, 133, 139, 141, 149, 152, 153, 157, 159, 163, 167, 167, 182, 187, 221, 223, 294, 295, 427, 430, 438, 439, 449, 451, 475, 477, 502, 506], "ζ = 1/2": [30, 30, 33, 33, 39, 39, 47, 47, 52, 52, 60, 60, 68, 68, 78, 78, 83, 83, 90, 90, 94, 94, 102, 102, 108, 108, 110, 110, 118, 118, 122, 122, 133, 133, 139, 139, 150, 150, 157, 157, 160, 160, 167, 167, 184, 184, 222, 222, 294, 294, 428, 428, 440, 440, 449, 449, 478, 478, 504, 504]}, "(0, 0, ζ)": {"ζ = 0": [0, 0, 0, 34, 36, 37, 42, 44, 55, 64, 65, 67, 68, 73, 75, 78, 82, 86, 87, 90, 92, 98, 98, 100, 103, 104, 113, 116, 119, 120, 124, 127, 128, 134, 139, 143, 148, 150, 155, 156, 162, 164, 168, 169, 182, 185, 220, 222, 293, 295, 428, 430, 434, 440, 450, 452, 472, 476, 504, 507], "ζ = 1/4*": [12, 15, 20, 32, 34, 37, 41, 44, 53, 62, 64, 66, 68, 73, 75, 78, 80, 87, 88, 90, 91, 98, 99, 101, 103, 105, 113, 116, 118, 120, 124, 127, 128, 134, 138, 144, 148, 150, 155, 157, 162, 164, 168, 169, 183, 185, 220, 222, 293, 296, 427, 430, 435, 440, 450, 452, 472, 476, 504, 508], "ζ = 1/2": [19, 25, 29, 30, 32, 38, 42, 44, 47, 61, 62, 66, 69, 73, 76, 78, 80, 88, 89, 90, 92, 98, 100, 101, 103, 105, 113, 116, 118, 118, 124, 127, 128, 134, 137, 144, 148, 150, 155, 158, 162, 164, 167, 169, 183, 185, 221, 222, 292, 296, 427, 430, 436, 440, 450, 452, 473, 476, 504, 508]}}, "density_of_states": {"bin_width_cm-1": 40, "percent_of_modes": [9, 17, 23, 19, 9, 3, 0, 3, 0, 0, 7, 7, 3]}, "mean_frequency_cm-1": 172, "mean_frequency_by_element_cm-1": {"Tl": 43, "Tb": 97, "P": 379, "Se": 136}, "debye_temperature_of_the_mean_frequency_K": 329, "widest_gap_cm-1": 128, "branch_groups": [{"branches": 44, "range_cm-1": [0, 171], "kinetic_energy_percent": {"Se": 69, "Tl": 14, "Tb": 13}}, {"branches": 2, "range_cm-1": [180, 189], "kinetic_energy_percent": {"Se": 80, "P": 16}}, {"branches": 2, "range_cm-1": [219, 223], "kinetic_energy_percent": {"Se": 96}}, {"branches": 2, "range_cm-1": [291, 298], "kinetic_energy_percent": {"P": 58, "Se": 42}}, {"branches": 4, "range_cm-1": [426, 441], "kinetic_energy_percent": {"P": 83, "Se": 16}}, {"branches": 2, "range_cm-1": [449, 458], "kinetic_energy_percent": {"P": 87, "Se": 13}}, {"branches": 2, "range_cm-1": [472, 480], "kinetic_energy_percent": {"P": 89, "Se": 11}}, {"branches": 2, "range_cm-1": [495, 508], "kinetic_energy_percent": {"P": 85, "Se": 15}}], "zero_point_energy_meV_per_atom": 31.9, "vibrational_free_energy_meV_per_atom": {"50 K": 31, "100 K": 24, "200 K": 0, "298 K": -35, "600 K": -184, "1000 K": -440}, "vibrational_entropy_J_per_K_mol_atoms": {"50 K": 6.9, "100 K": 16.4, "200 K": 29.6, "298 K": 38.4, "600 K": 55.0, "1000 K": 67.6}, "isochoric_heat_capacity_J_per_K_mol_atoms": {"50 K": 10.3, "100 K": 16.6, "200 K": 21.2, "298 K": 22.9, "600 K": 24.4, "1000 K": 24.7}, "isochoric_specific_heat_at_298_K_J_per_g_K": 0.255, "mean_on_site_force_constant_N_per_m": {"Tl": 27, "Tb": 104, "P": 297, "Se": 120}, "rms_displacement_along_one_axis_at_298_K_Å": {"Tl": 0.165, "Tb": 0.107, "P": 0.104, "Se": 0.121}, "rms_displacement_along_one_axis_at_0_K_Å": {"Tl": 0.046, "Tb": 0.037, "P": 0.047, "Se": 0.046}, "rms_displacement_by_axis_at_298_K_Å": {"Tl": {"a": 0.169, "b": 0.165, "c": 0.16}, "Tb": {"a": 0.107, "b": 0.101, "c": 0.113}, "P": {"a": 0.103, "b": 0.102, "c": 0.108}, "Se": {"a": 0.119, "b": 0.123, "c": 0.121}}}, "structure": {"cell": {"a": 6.761, "b": 7.54, "c": 10.163, "beta": 90.83}, "sites": [["Tl", "2a", 0.1824, 0, 0.4916], ["Tb", "2a", 0.2862, 0.7779, 0.9981], ["P", "2a", 0.1865, 0.2865, 0.8225], ["P", "2a", 0.3125, 0.5065, 0.7012], ["Se", "2a", 0.0917, 0.6915, 0.2601], ["Se", "2a", 0.0993, 0.7178, 0.7297], ["Se", "2a", 0.129, 0.4113, 0.0164], ["Se", "2a", 0.3517, 0.411, 0.5057], ["Se", "2a", 0.425, 0.0859, 0.8275], ["Se", "2a", 0.4267, 0.0875, 0.1752]], "relaxed_in": "r²SCAN+rVV10", "starting_structure": "a calculated one from the Materials Project"}, "ground_state": {"method": "r²SCAN+rVV10", "program": "our DFT code", "energy_above_hull_meV_per_atom": 0, "magnetic_order_without_4f_moments": "none"}, "notes_on_the_results": {"notes": ["The zone's boundary is listed only where a wave doubles the cell. The softest mode there has 55% of its kinetic energy on Se, 24% on Tb and 14% on Tl, and moves the atoms mostly along a."]}, "run_times": {"this_property": ["Our DFT code, r²SCAN+rVV10 single point, 271 runs: from 21 s (20 atoms, 64 k-points) to 4.3 min (40 atoms, 32 k-points) on 16 vCPUs, summing to 8.5 h.", "Our DFT code, r²SCAN DFPT permittivity and Born charges with their ground state (20 atoms, 36 k-points, 4×4×4 k-mesh for the field's response in a reduced basis): 7.8 min on 16 vCPUs (Intel Xeon).", "phonopy, phonon spectrum and thermal properties from given force constants (20 atoms): 9 s on 4 vCPUs (Intel Xeon).", "phonopy, phonon density of states from given force constants (20 atoms): 3 s on 4 vCPUs (Intel Xeon).", "phonopy, phonon dispersion from given force constants (20 atoms): 2 s on 4 vCPUs (Intel Xeon).", "Together these used 139 vCPU-hours."]}}